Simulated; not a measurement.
{"formula": "C14H11O4Rb", "space_group": "C2/c", "property": "orbital make-up of the electronic states", "method": {"name": "r²SCAN+rVV10, with Löwdin's projections of the states", "program": "our DFT code", "known_error": "In our tests on 61 crystals, our DFT code and VASP agreed within 0.05 eV on a centre and 1 point on a share nine times in ten, but another choice of orbitals often changes a share by 10 to 60% of itself, and typically moves a centre by 0.1 eV, or by 0.3 for an early metal's d and 0.7 for a metal's p."}, "notes": ["Our DFT code projects the states on free atoms' orbitals, made orthogonal by Löwdin's method, and our own script averages over energy, so counts and shares are approximate.", "A shell's centre is the mean energy of the middle 80% of its filled states, over all its element's atoms, and its marks are the means around their 10% and 90% points. Its count includes its share of the bonds, so a formally empty shell has one too.", "What a shell has below the lowest energy that is counted, as in the 2s bands of N, O and F, is left out, so its count can be short.", "Energies are from the valence-band top, and states are counted down to −12 eV, or −17 for Rb 4p. A shell may have gaps between its marks, so its centre is a mean and needn't be a level. Weight in a distant band can pull a mark far out, and the centre too.", "The shares of the highest filled and the lowest empty state are means over any states that are degenerate with them. Those within 0.3 eV can differ, since a flatter band nearby can outweigh that state.", "The rest of the states lies in shells that aren't named, such as most elements' outer s, or in no orbital, as between the atoms. Most metals' empty p shells aren't projected on, so their neighbours' counts and shares take in part of that weight.", "These states are calculated without spin–orbit coupling, which would split Rb 4p.", "The remaining notes are on the crystal's structure and ground state.", "The gap in r²SCAN+rVV10 is typically 20 to 30% too narrow, by our tests."], "structure": {"cell": {"a": 28.871, "b": 6.817, "c": 6.381, "beta": 99.91}, "sites": [["Rb", "4e", 0, 0.2192, 0.25], ["H", "4e", 0, 0.6537, 0.25], ["H", "8f", 0.1, 0.415, 0.4794], ["H", "8f", 0.1424, 0.0676, 0.0374], ["H", "8f", 0.182, 0.4255, 0.4159], ["H", "8f", 0.2254, 0.0814, 0.979], ["H", "8f", 0.2453, 0.2619, 0.6716], ["C", "8f", 0.0671, 0.2329, 0.8042], ["C", "8f", 0.1164, 0.2408, 0.7628], ["C", "8f", 0.1276, 0.3419, 0.588], ["C", "8f", 0.1517, 0.1456, 0.9027], ["C", "8f", 0.1738, 0.3479, 0.5531], ["C", "8f", 0.1979, 0.1536, 0.8691], ["C", "8f", 0.209, 0.2552, 0.6952], ["O", "8f", 0.0382, 0.3579, 0.6974], ["O", "8f", 0.0557, 0.1154, 0.934]], "relaxed_in": "r²SCAN+rVV10", "starting_structure": "a measured one from the Crystallography Open Database"}, "values": {"filled_shells": {"Rb 4p": {"electrons_per_atom": 6.0, "centre_eV": -8.52, "lower_mark_eV": -8.8, "upper_mark_eV": -7.9}, "H 1s": {"electrons_per_atom": 0.7, "centre_eV": -5.33, "lower_mark_eV": -9.5, "upper_mark_eV": -2.4}, "C 2p": {"electrons_per_atom": 2.7, "centre_eV": -4.19, "lower_mark_eV": -9.0, "upper_mark_eV": -0.5}, "O 2p": {"electrons_per_atom": 4.7, "centre_eV": -2.89, "lower_mark_eV": -7.0, "upper_mark_eV": -0.3}}, "shares_within_0.3_eV_of_the_valence_band_top_percent": {"O 2p": 56, "C 2p": 42, "the rest": 2}, "shares_within_0.3_eV_of_the_conduction_band_bottom_percent": {"C 2p": 80, "O 2p": 14, "the rest": 6}, "shares_of_the_highest_filled_state_percent": {"C 2p": 92, "O 2p": 8, "the rest": 1}, "shares_of_the_lowest_empty_state_percent": {"C 2p": 82, "O 2p": 11, "H 1s": 1, "the rest": 6}}, "ground_state": {"method": "r²SCAN+rVV10", "program": "our DFT code", "energy_above_hull_meV_per_atom": 145, "magnetic_order": "none"}, "notes_on_the_results": {"notes": ["The highest energy at which Rb 4p holds most of the states is −8.30 eV, and the next band begins 0.10 eV above that.", "The remaining notes are on the crystal's structure and ground state.", "Its volume ends 6% smaller than in the measured structure from which it began. The calculation leaves out thermal and zero-point expansion."]}, "run_times": {"this_property": ["Our DFT code, r²SCAN+rVV10 single point with density of states (60 atoms, 4×4×4 k-mesh, 9×9×9 k-mesh for the density of states): 2.6 min on 16 vCPUs (AMD EPYC)."]}}